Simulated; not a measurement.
{"formula": "HfAu3", "space_group": "Pmmn", "property": "cell", "units": {"volume": "Å³ per atom", "a": "Å", "b": "Å", "c": "Å"}, "notes": ["A calculated cell leaves out zero-point and thermal expansion, unless its method names them.", "The starting structure is a calculated one from the Materials Project, with 8 atoms in the primitive cell.", "A method without structure_from relaxed the crystal itself. Its time sums all of its runs on this crystal, with any search of magnetic orders. A method with structure_from starts from that ground state, whose runs its time leaves out, and so does one with relaxed_again_from, which then relaxes the crystal by its own method. Runs on elements and free atoms, which many crystals share, are mostly left out too. Machines differ, so like runs' times can differ severalfold. K-points are counted before symmetry."], "calculated": {"learned potentials": [{"method": "MACE-MPA-0 (a learned potential that was trained on PBE), at its own relaxed structure and not DFT's", "program": "UPET 0.3.1; MACE 0.3.16; ASE 3.30", "calculation": "a look by learned potentials", "values": {"volume": 18.31}, "vCPU_hours": 0.25, "longest_run": "The learned potentials MACE-MPA-0, PET-MAD, PET-OMat and PET-OMATPES, relaxation in each (8 atoms): 34 s on 4 vCPUs (AMD EPYC)", "time_is_shared_with": ["PET-MAD", "PET-OMATPES", "PET-OMat"]}, {"method": "PET-MAD (a learned potential that was trained on r²SCAN), at its own relaxed structure and not DFT's", "program": "UPET 0.3.1; MACE 0.3.16; ASE 3.30", "calculation": "a look by learned potentials", "values": {"volume": 17.99}, "vCPU_hours": 0.25, "longest_run": "The learned potentials MACE-MPA-0, PET-MAD, PET-OMat and PET-OMATPES, relaxation in each (8 atoms): 34 s on 4 vCPUs (AMD EPYC)", "time_is_shared_with": ["PET-OMATPES", "PET-OMat", "MACE-MPA-0"]}, {"method": "PET-OMat (a learned potential that was trained on PBE), at its own relaxed structure and not DFT's", "program": "UPET 0.3.1; MACE 0.3.16; ASE 3.30", "calculation": "a look by learned potentials", "values": {"volume": 18.29}, "vCPU_hours": 0.25, "longest_run": "The learned potentials MACE-MPA-0, PET-MAD, PET-OMat and PET-OMATPES, relaxation in each (8 atoms): 34 s on 4 vCPUs (AMD EPYC)", "time_is_shared_with": ["PET-MAD", "PET-OMATPES", "MACE-MPA-0"]}, {"method": "PET-OMATPES (a learned potential that was trained on r²SCAN), at its own relaxed structure and not DFT's", "program": "UPET 0.3.1; MACE 0.3.16; ASE 3.30", "calculation": "a look by learned potentials", "values": {"volume": 17.9}, "vCPU_hours": 0.25, "longest_run": "The learned potentials MACE-MPA-0, PET-MAD, PET-OMat and PET-OMATPES, relaxation in each (8 atoms): 34 s on 4 vCPUs (AMD EPYC)", "time_is_shared_with": ["PET-MAD", "PET-OMat", "MACE-MPA-0"]}], "the local density approximation": [{"method": "LDA", "program": "our DFT code", "values": {"volume": 17.12, "a": 4.747, "b": 5.955, "c": 4.846}, "vCPU_hours": 0.33, "longest_run": "Our DFT code, LDA single point (16 atoms, 120 k-points, spin-polarised, light settings): 26 s on 4 vCPUs (AMD EPYC)"}], "GGAs": [{"method": "AM05", "program": "VASP 6.6.1", "values": {"volume": 17.45, "a": 4.774, "b": 5.985, "c": 4.886}}, {"method": "BLYP", "program": "our DFT code", "values": {"volume": 19.57, "a": 4.953, "b": 6.302, "c": 5.015}, "vCPU_hours": 0.39, "longest_run": "Our DFT code, BLYP single point (16 atoms, 108 k-points, spin-polarised, light settings): 26 s on 4 vCPUs (AMD EPYC)"}, {"method": "PBE", "program": "VASP 6.6.1", "values": {"volume": 18.35, "a": 4.862, "b": 6.102, "c": 4.947}}, {"method": "PBE", "program": "our DFT code", "values": {"volume": 18.38, "a": 4.86, "b": 6.107, "c": 4.956}, "vCPU_hours": 0.33, "longest_run": "Our DFT code, PBE single point (16 atoms, 108 k-points, spin-polarised, light settings): 26 s on 4 vCPUs (AMD EPYC)"}, {"method": "PBEsol", "program": "our DFT code", "values": {"volume": 17.55, "a": 4.787, "b": 6, "c": 4.89}, "vCPU_hours": 0.31, "longest_run": "Our DFT code, PBEsol single point (16 atoms, 120 k-points, spin-polarised, light settings): 32 s on 4 vCPUs (AMD EPYC)"}, {"method": "PBEsol", "program": "VASP 6.6.1", "values": {"volume": 17.53, "a": 4.781, "b": 6.002, "c": 4.887}}, {"method": "revPBE", "program": "our DFT code", "values": {"volume": 18.7, "a": 4.887, "b": 6.145, "c": 4.981}, "vCPU_hours": 0.33, "longest_run": "Our DFT code, revPBE single point (16 atoms, 108 k-points, spin-polarised, light settings): 23 s on 4 vCPUs (AMD EPYC)"}, {"method": "RPBE", "program": "our DFT code", "values": {"volume": 18.83, "a": 4.898, "b": 6.161, "c": 4.992}, "vCPU_hours": 0.51, "longest_run": "Our DFT code, RPBE single point (16 atoms, 108 k-points, spin-polarised, light settings): 45 s on 4 vCPUs (Intel Xeon)"}], "GGAs with dispersion forces": [{"method": "BEEF-vdW", "program": "VASP 6.6.1", "values": {"volume": 18.75, "a": 4.879, "b": 6.157, "c": 4.992}}, {"method": "optB86b-vdW", "program": "VASP 6.6.1", "values": {"volume": 17.9, "a": 4.813, "b": 6.056, "c": 4.913}}, {"method": "optB88-vdW", "program": "VASP 6.6.1", "values": {"volume": 18.32, "a": 4.847, "b": 6.119, "c": 4.942}}, {"method": "PBE+D3", "program": "our DFT code", "values": {"volume": 17.75, "a": 4.803, "b": 6.015, "c": 4.914}, "vCPU_hours": 0.44, "longest_run": "Our DFT code, PBE+D3 single point (16 atoms, 108 k-points, spin-polarised, light settings): 43 s on 4 vCPUs (Intel Xeon)"}, {"method": "rev-vdW-DF2", "program": "VASP 6.6.1", "values": {"volume": 17.97, "a": 4.818, "b": 6.066, "c": 4.918}}, {"method": "revPBE+D3", "program": "our DFT code", "values": {"volume": 17.49, "a": 4.78, "b": 5.972, "c": 4.901}, "vCPU_hours": 0.47, "longest_run": "Our DFT code, revPBE+D3 single point (16 atoms, 5×5×5 k-mesh, spin-polarised, light settings): 31 s on 16 vCPUs (Intel Xeon)"}, {"method": "rVV10", "program": "VASP 6.6.1", "values": {"volume": 18.86, "a": 4.89, "b": 6.172, "c": 4.999}}, {"method": "vdW-DF-cx", "program": "VASP 6.6.1", "values": {"volume": 17.62, "a": 4.788, "b": 6.016, "c": 4.894}}, {"method": "vdW-DF2", "program": "VASP 6.6.1", "values": {"volume": 20.33, "a": 4.997, "b": 6.388, "c": 5.096}}, {"method": "vdW-DF3-opt2", "program": "VASP 6.6.1", "values": {"volume": 17.91, "a": 4.813, "b": 6.059, "c": 4.912}}], "meta-GGAs": [{"method": "LAK", "program": "VASP 6.6.1", "values": {"volume": 18.95, "a": 4.887, "b": 6.218, "c": 4.99}}, {"method": "MS2", "program": "VASP 6.6.1", "values": {"volume": 17.42, "a": 4.774, "b": 5.979, "c": 4.882}}, {"method": "OFR2", "program": "VASP 6.6.1", "values": {"volume": 17.62, "a": 4.79, "b": 6.025, "c": 4.885}}, {"method": "revTPSS", "program": "VASP 6.6.1", "values": {"volume": 17.52, "a": 4.777, "b": 5.988, "c": 4.899}}, {"method": "r²SCAN", "program": "our DFT code", "values": {"volume": 17.96, "a": 4.825, "b": 6.06, "c": 4.915}, "vCPU_hours": 0.59, "longest_run": "Our DFT code, r²SCAN single point (8 atoms, 200 k-points, spin-polarised, light settings): 23 s on 4 vCPUs (AMD EPYC)"}, {"method": "r²SCAN", "program": "VASP 6.6.1", "values": {"volume": 17.9, "a": 4.814, "b": 6.059, "c": 4.909}}, {"method": "r²SCAN", "program": "ABINIT 10.8.3", "values": {"volume": 17.95, "a": 4.819, "b": 6.062, "c": 4.916}}, {"method": "r²SCAN+D3", "program": "our DFT code", "values": {"volume": 17.69, "a": 4.796, "b": 6.031, "c": 4.892}, "vCPU_hours": 0.83, "longest_run": "Our DFT code, r²SCAN+D3 single point (16 atoms, 120 k-points, spin-polarised, light settings): 50 s on 16 vCPUs (Intel Xeon)"}, {"method": "r²SCAN+D4", "program": "our DFT code", "values": {"volume": 17.81, "a": 4.811, "b": 6.037, "c": 4.905}, "vCPU_hours": 0.62, "longest_run": "Our DFT code, r²SCAN+D4 single point (16 atoms, 108 k-points, spin-polarised, light settings): 31 s on 16 vCPUs (Intel Xeon)"}, {"method": "r²SCAN+rVV10", "program": "our DFT code", "values": {"volume": 17.7, "a": 4.802, "b": 6.02, "c": 4.9}, "vCPU_hours": 0.79, "longest_run": "Our DFT code, r²SCAN+rVV10 single point (16 atoms, 120 k-points, spin-polarised, light settings): 44 s on 16 vCPUs (AMD EPYC)"}, {"method": "r²SCAN-L", "program": "VASP 6.6.1", "values": {"volume": 18.35, "a": 4.859, "b": 6.111, "c": 4.943}}, {"method": "SCAN", "program": "VASP 6.6.1", "values": {"volume": 17.47, "a": 4.781, "b": 6.006, "c": 4.867}}], "hybrid functionals": [{"method": "B3LYP", "program": "our DFT code", "values": {"volume": 18.98, "a": 4.938, "b": 6.202, "c": 4.957}, "vCPU_hours": 1.5, "longest_run": "Our DFT code, B3LYP relaxation (8 atoms, 100 k-points, 6 steps): 3.6 min on 16 vCPUs (AMD EPYC)"}, {"method": "HSE06", "program": "our DFT code", "values": {"volume": 17.98, "a": 4.848, "b": 6.038, "c": 4.914}, "vCPU_hours": 2.7, "longest_run": "Our DFT code, HSE06 relaxation (8 atoms, 100 k-points, 4 steps): 7.9 min on 16 vCPUs (AMD EPYC)"}, {"method": "HSE06+D3", "program": "our DFT code", "values": {"volume": 17.17, "a": 4.77, "b": 5.923, "c": 4.862}, "vCPU_hours": 1.6, "longest_run": "Our DFT code, HSE06+D3 relaxation (8 atoms, 100 k-points, 6 steps): 3.1 min on 16 vCPUs (AMD EPYC)"}, {"method": "HSEsol", "program": "our DFT code", "values": {"volume": 17.48, "a": 4.802, "b": 5.973, "c": 4.877}, "vCPU_hours": 2.0, "longest_run": "Our DFT code, HSEsol relaxation (8 atoms, 100 k-points, 6 steps): 5.7 min on 16 vCPUs (AMD EPYC)"}, {"method": "PBE0", "program": "our DFT code", "values": {"volume": 18.0, "a": 4.855, "b": 6.04, "c": 4.912}, "vCPU_hours": 1.2, "longest_run": "Our DFT code, PBE0 relaxation (8 atoms, 100 k-points, 4 steps): 2.6 min on 16 vCPUs (AMD EPYC)"}, {"method": "r²SCAN0", "program": "our DFT code", "values": {"volume": 17.78, "a": 4.835, "b": 6.015, "c": 4.891}, "vCPU_hours": 1.3, "longest_run": "Our DFT code, r²SCAN0 relaxation (8 atoms, 100 k-points, 5 steps): 2.8 min on 16 vCPUs (AMD EPYC)"}, {"method": "r²SCANh", "program": "our DFT code", "values": {"volume": 17.88, "a": 4.837, "b": 6.033, "c": 4.902}, "vCPU_hours": 1.6, "longest_run": "Our DFT code, r²SCANh relaxation (8 atoms, 100 k-points, 4 steps): 4.3 min on 16 vCPUs (AMD EPYC)"}]}, "without_a_value": [{"methods": ["HSE06 in VASP"], "why": "It gave no result. The cell is over our size limit for HSE06 in VASP, which counts its volume, electrons and k-points."}]}